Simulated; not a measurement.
{"material": "amorphous SiO₂/largely crystalline HfO₂ with an oxide layer of 75% Zr and 25% Sr", "family": "dipole layers between amorphous silica and largely crystalline hafnia", "design": {"dopant": "Sr", "codopant": "Zr", "share": 75}, "added_cations_1e14_per_cm2": {"Sr": 1.81, "Zr": 5.44}, "method": "Learned potentials made this structure. NEP89 quenched the two films, and PET-MAD relaxed them, and then, with every mass set to 25 u, melted the middle of the stack at 5000 K, held it at 3200 K for 4.5 ps, cooled it to 1400 K in 9 ps and then to 100 K, and relaxed it. r²SCAN at 500 eV (PAW, Γ point, dipole correction) then relaxed it for up to 12 steps, towards 0.12 eV/Å. Atoms tagged 0 stayed where the potentials put them, and those tagged 2 moved as one body. The undoped stacks' and crystalline oxides' values were calculated beforehand in the DFT code, with the same PAW files. A threshold shift is the vacuum step of a blank, which is the same stack with a layer of HfO₂, less this stack's.", "check_against_measurements": "This method missed its check: for six elements, differences between mean shifts were 0.32 V off, where 0.25 was allowed and predicting no change gives 0.44. That supports a large change's direction, and not its size. The other quantities are unchecked. Measured with Sr alone, in other stacks: the most negative of five caps of unknown dose (Kirsch et al., Applied Physics Letters, 2008), whose shifts were 0.25 to 0.6 V in size (Sivasubramani et al., VLSI Symposium 2007). No measured shift was compared for Zr.", "limits": "There is no silicon channel, gate metal or fixed charge, and the layer was put at the interface by hand. The potentials have no explicit long-range electrostatics. PET-MAD's energies favour large dipoles more than r²SCAN's do, so it probably exaggerates differences between layers. The slab's free faces can set its gap. The melt's height is fixed by an assumed volume for each oxide, which the added thickness mostly repeats.", "note": "This is one small glass. Its step scatters from glass to glass by 0.6 to 1.2 V, depending on the layer, so only the mean of many is a prediction. A state's shares are as the DFT code divides it among the atoms, and another division would give other shares.", "zero_of_the_shifts": "The blank only adds HfO₂ to HfO₂, which should shift nothing, yet its vacuum step lies 0.26 ± 0.05 V from that of the stack with no layer, for an unknown cause. So the zero of these shifts is unsure by about that much, and those from the blank were mostly more negative than the measured ones.", "threshold_shift_of_all_cells_V": {"mean": -0.429, "standard_error": 0.064, "cells": 127, "mean_from_the_stack_with_no_layer": -0.161}, "r2SCAN": {"vacuum_step_hafnia_less_silica_eV": -1.58, "slab_gap_eV": 4.09, "highest_filled_state_shares": {"Si": 0.02, "O": 0.95, "Hf": 0.01, "Zr": 0.02, "Sr": 0.01}, "lowest_empty_state_shares": {"Si": 0.0, "O": 0.39, "Hf": 0.61, "Zr": 0.0, "Sr": 0.0}, "threshold_shift_V": 0.107, "largest_force_left_eV_per_angstrom": 0.107, "dopants": {"Sr": {"effective_coordination_number": 4.69, "oxygen_bond_angstrom": 2.442, "share_of_its_oxygens_on_Si": 0.22, "share_of_its_oxygens_on_Hf": 0.33}, "Zr": {"effective_coordination_number": 4.47, "oxygen_bond_angstrom": 2.014, "share_of_its_oxygens_on_Si": 0.35, "share_of_its_oxygens_on_Hf": 0.39}}, "Si_O_Si_bridges": 41, "oxygens_on_one_Si": 13, "O_O_bonds": 0}, "structure_from_the_learned_potentials": {"cell_angstrom": [10.5, 10.5, 29.0], "elements": "Si Si O O O O O Si O O Si O O O Si O O O Si O O Si Si O O O O Si O O O O Si O Si O Si O Si O O O O O Si O Si Si Si O O Si Si O O O O O O Si O O O O O Si O Si Si O Si O O O O Hf O Hf Hf Hf O O O O O O Hf Hf Hf O O O Hf Hf Hf O O O O O Hf O O O O Hf Hf O O Hf O Hf O O O Hf Hf O O O Hf Hf O O Hf O Hf Hf O Hf O Hf O O O O O O O O O O O O O O O O O Zr Zr Zr O O Sr O O Zr O Sr Zr O O O Zr O", "tags": "0001110101000000110010010001101100011110110111111000000001011011000101102221221221121121121221121121222211112222121212121211112221221111111122221111111111111111111111", "positions_angstrom": [[7.484, 8.54, 6.129], [7.099, 0.85, 6.117], [1.597, 6.34, 5.786], [2.922, 10.311, 12.405], [5.464, 4.73, 12.043], [6.033, 0.012, 12.114], [4.735, 9.194, 8.795], [1.269, 6.535, 12.082], [6.748, 2.186, 5.251], [0.632, 0.543, 10.786], [2.865, 2.581, 6.254], [6.34, 3.605, 7.361], [8.898, 7.745, 6.175], [1.711, 3.65, 5.817], [1.023, 4.974, 6.428], [5.766, 0.5, 7.017], [10.28, 5.838, 12.329], [8.421, 4.31, 12.801], [5.43, 6.338, 5.892], [4.28, 2.982, 5.614], [6.491, 2.435, 11.072], [6.027, 9.98, 8.267], [9.657, 0.68, 7.947], [10.082, 2.984, 11.43], [5.428, 6.012, 7.507], [2.886, 7.628, 7.743], [1.308, 4.886, 8.03], [1.908, 5.162, 14.825], [1.504, 6.215, 10.448], [9.919, 5.189, 6.236], [6.59, 0.307, 9.512], [6.256, 4.937, 15.037], [6.574, 5.019, 8.144], [10.076, 2.051, 8.742], [5.82, 3.424, 5.82], [1.697, 2.977, 10.048], [6.837, 0.855, 11.017], [3.546, 7.67, 18.152], [8.281, 5.821, 19.265], [6.456, 7.503, 5.462], [3.243, 1.013, 10.09], [9.743, 5.01, 10.009], [7.07, 8.876, 7.677], [2.116, 5.86, 13.305], [5.691, 3.812, 10.768], [6.537, 4.734, 9.712], [9.536, 4.54, 11.624], [2.388, 10.414, 10.922], [9.516, 10.108, 10.611], [3.097, 2.569, 7.853], [2.08, 8.963, 5.657], [1.762, 10.338, 6.488], [2.645, 7.499, 6.138], [8.332, 1.097, 7.137], [2.472, 10.2, 7.931], [7.482, 9.965, 5.317], [10.321, 6.966, 8.187], [2.465, 8.996, 10.132], [4.007, 6.961, 5.449], [0.494, 5.789, 9.209], [9.513, 9.965, 13.607], [2.395, 1.121, 5.733], [9.485, 10.01, 9.007], [4.294, 3.436, 10.025], [0.201, 0.15, 6.817], [9.241, 6.435, 7.066], [7.943, 5.784, 7.757], [0.3, 2.224, 10.214], [3.154, 8.936, 8.665], [8.482, 0.718, 11.164], [3.133, 2.511, 9.455], [5.884, 4.93, 5.164], [5.565, 4.144, 21.819], [5.567, 7.644, 21.812], [8.092, 0.65, 22.013], [10.446, 7.672, 19.828], [8.089, 7.649, 22.01], [4.308, 0.644, 23.396], [5.337, 0.592, 19.685], [9.558, 4.146, 23.408], [2.838, 7.641, 22.003], [4.075, 9.364, 20.056], [4.09, 2.383, 19.662], [0.318, 0.657, 21.815], [1.38, 2.385, 20.171], [1.435, 5.949, 19.981], [4.31, 4.142, 23.402], [5.23, 4.073, 19.546], [2.577, 9.371, 18.634], [5.598, 2.396, 23.776], [4.228, 5.847, 19.758], [0.314, 4.144, 21.825], [9.558, 7.647, 23.397], [7.925, 2.485, 18.211], [0.077, 4.065, 19.762], [3.159, 2.39, 23.831], [1.359, 9.349, 20.21], [9.373, 2.442, 19.783], [0.35, 9.399, 23.759], [6.473, 0.582, 17.902], [1.726, 9.395, 22.292], [0.316, 7.643, 21.814], [2.842, 0.647, 22.006], [3.159, 9.392, 23.817], [9.363, 9.373, 19.796], [10.415, 0.686, 19.64], [4.928, 3.76, 16.051], [4.838, 7.608, 13.393], [8.408, 5.902, 23.83], [9.562, 0.648, 23.4], [5.569, 0.654, 21.817], [1.722, 2.394, 22.305], [8.75, 4.462, 18.526], [5.598, 9.395, 23.764], [3.902, 0.316, 18.114], [6.974, 5.897, 22.302], [2.599, 2.371, 18.257], [8.09, 4.147, 22.022], [7.697, 7.134, 13.266], [3.16, 5.897, 23.828], [2.54, 5.873, 18.211], [6.977, 9.399, 22.3], [8.917, 5.83, 15.994], [1.286, 4.0, 18.163], [7.849, 9.345, 18.321], [6.662, 2.36, 20.058], [4.307, 7.642, 23.392], [1.722, 5.891, 22.304], [8.411, 9.398, 23.828], [5.166, 7.678, 19.617], [0.348, 5.899, 23.776], [6.974, 2.398, 22.307], [8.861, 8.977, 16.602], [8.57, 2.807, 16.21], [6.684, 9.526, 20.178], [0.506, 4.274, 14.738], [6.81, 5.833, 19.96], [6.094, 9.919, 14.986], [8.954, 0.703, 18.126], [9.329, 8.644, 11.104], [8.41, 2.397, 23.836], [5.598, 5.896, 23.768], [0.35, 2.394, 23.779], [2.838, 4.143, 22.019], [3.49, 2.169, 16.479], [1.057, 8.087, 12.367], [3.573, 10.104, 15.028], [6.216, 3.666, 17.826], [0.125, 7.784, 14.74], [6.084, 6.042, 13.413], [4.869, 0.565, 16.236], [10.053, 7.354, 16.494], [1.357, 0.622, 18.191], [3.354, 4.47, 15.031], [1.393, 9.782, 14.198], [3.809, 4.314, 17.871], [0.948, 7.876, 18.072], [4.854, 9.547, 13.487], [1.709, 6.07, 16.239], [8.169, 0.513, 15.225], [8.997, 4.271, 14.913], [9.448, 5.861, 20.41], [5.84, 2.098, 15.434], [8.769, 7.194, 18.512], [9.426, 8.108, 13.064], [6.272, 8.104, 18.086]]}, "structure_after_r2SCAN": {"cell_angstrom": [10.5, 10.5, 29.0], "elements": "Si Si O O O O O Si O O Si O O O Si O O O Si O O Si Si O O O O Si O O O O Si O Si O Si O Si O O O O O Si O Si Si Si O O Si Si O O O O O O Si O O O O O Si O Si Si O Si O O O O Hf O Hf Hf Hf O O O O O O Hf Hf Hf O O O Hf Hf Hf O O O O O Hf O O O O Hf Hf O O Hf O Hf O O O Hf Hf O O O Hf Hf O O Hf O Hf Hf O Hf O Hf O O O O O O O O O O O O O O O O O Zr Zr Zr O O Sr O O Zr O Sr Zr O O O Zr O", "tags": "0001110101000000110010010001101100011110110111111000000001011011000101102221221221121121121221121121222211112222121212121211112221221111111122221111111111111111111111", "positions_angstrom": [[7.484, 8.54, 6.129], [7.099, 0.85, 6.117], [1.597, 6.34, 5.786], [2.937, 10.32, 12.362], [5.476, 4.704, 12.024], [6.084, -0.017, 12.09], [4.735, 9.194, 8.795], [1.289, 6.563, 11.983], [6.748, 2.186, 5.251], [0.65, 0.536, 10.763], [2.865, 2.581, 6.254], [6.34, 3.605, 7.361], [8.898, 7.745, 6.175], [1.711, 3.65, 5.817], [1.023, 4.974, 6.428], [5.766, 0.5, 7.017], [10.289, 5.868, 12.248], [8.406, 4.33, 12.682], [5.43, 6.338, 5.892], [4.28, 2.982, 5.614], [6.496, 2.423, 11.064], [6.027, 9.98, 8.267], [9.657, 0.68, 7.947], [10.123, 2.995, 11.422], [5.428, 6.012, 7.507], [2.886, 7.628, 7.743], [1.308, 4.886, 8.03], [1.938, 5.074, 14.618], [1.53, 6.22, 10.374], [9.919, 5.189, 6.236], [6.598, 0.317, 9.491], [6.274, 4.882, 14.948], [6.574, 5.019, 8.144], [10.076, 2.051, 8.742], [5.82, 3.424, 5.82], [1.713, 2.968, 10.037], [6.855, 0.851, 10.991], [3.482, 7.564, 17.91], [8.212, 5.71, 18.996], [6.456, 7.503, 5.462], [3.266, 1.011, 10.072], [9.759, 4.994, 9.953], [7.07, 8.876, 7.677], [2.147, 5.858, 13.161], [5.704, 3.797, 10.748], [6.563, 4.721, 9.708], [9.561, 4.551, 11.553], [2.385, 10.425, 10.887], [9.511, 10.087, 10.598], [3.097, 2.569, 7.853], [2.08, 8.963, 5.657], [1.762, 10.338, 6.488], [2.645, 7.499, 6.138], [8.332, 1.097, 7.137], [2.472, 10.2, 7.931], [7.482, 9.965, 5.317], [10.321, 6.966, 8.187], [2.466, 8.998, 10.123], [4.007, 6.961, 5.449], [0.501, 5.79, 9.172], [9.526, 9.98, 13.374], [2.395, 1.121, 5.733], [9.502, 10.004, 8.993], [4.306, 3.444, 10.004], [0.201, 0.15, 6.817], [9.241, 6.435, 7.066], [7.943, 5.784, 7.757], [0.316, 2.218, 10.199], [3.154, 8.936, 8.665], [8.502, 0.737, 11.117], [3.151, 2.509, 9.448], [5.884, 4.93, 5.164], [5.471, 4.027, 21.55], [5.473, 7.527, 21.543], [7.998, 0.534, 21.744], [10.364, 7.565, 19.57], [7.996, 7.532, 21.741], [4.214, 0.527, 23.127], [5.267, 0.492, 19.451], [9.464, 4.029, 23.139], [2.744, 7.524, 21.734], [3.99, 9.253, 19.82], [4.024, 2.284, 19.432], [0.224, 0.54, 21.546], [1.302, 2.265, 19.899], [1.344, 5.844, 19.711], [4.216, 4.025, 23.133], [5.166, 3.966, 19.295], [2.525, 9.261, 18.388], [5.504, 2.279, 23.507], [4.15, 5.735, 19.514], [0.22, 4.027, 21.556], [9.464, 7.53, 23.128], [7.876, 2.358, 17.967], [0.002, 3.958, 19.494], [3.065, 2.273, 23.562], [1.272, 9.241, 19.943], [9.308, 2.327, 19.523], [0.256, 9.282, 23.49], [6.429, 0.501, 17.682], [1.633, 9.278, 22.023], [0.222, 7.526, 21.546], [2.748, 0.53, 21.737], [3.066, 9.275, 23.548], [9.276, 9.263, 19.531], [10.351, 0.565, 19.359], [4.924, 3.644, 15.818], [4.821, 7.534, 13.246], [8.315, 5.785, 23.561], [9.468, 0.531, 23.131], [5.475, 0.537, 21.548], [1.629, 2.277, 22.036], [8.682, 4.349, 18.267], [5.504, 9.278, 23.495], [3.845, 0.232, 17.911], [6.88, 5.78, 22.032], [2.548, 2.26, 18.014], [7.996, 4.03, 21.753], [7.734, 7.126, 13.245], [3.066, 5.78, 23.559], [2.5, 5.751, 17.971], [6.883, 9.282, 22.031], [8.987, 5.729, 15.783], [1.232, 3.886, 17.91], [7.768, 9.249, 18.056], [6.594, 2.245, 19.818], [4.213, 7.524, 23.122], [1.628, 5.774, 22.035], [8.317, 9.281, 23.559], [5.093, 7.578, 19.345], [0.255, 5.782, 23.507], [6.88, 2.281, 22.038], [8.758, 8.891, 16.334], [8.568, 2.688, 15.986], [6.594, 9.399, 19.913], [0.562, 4.154, 14.485], [6.739, 5.719, 19.682], [6.041, 9.772, 14.872], [8.914, 0.588, 17.856], [9.269, 8.597, 10.997], [8.317, 2.28, 23.566], [5.504, 5.779, 23.499], [0.256, 2.277, 23.51], [2.745, 4.026, 21.75], [3.45, 2.06, 16.253], [1.062, 8.115, 12.245], [3.525, 9.947, 14.937], [6.161, 3.522, 17.588], [0.182, 7.843, 14.599], [6.121, 6.027, 13.356], [4.829, 0.457, 16.058], [10.012, 7.323, 16.284], [1.299, 0.506, 17.912], [3.369, 4.351, 14.778], [1.333, 9.923, 14.108], [3.763, 4.198, 17.63], [0.886, 7.8, 17.821], [4.803, 9.458, 13.359], [1.724, 5.953, 16.021], [8.052, 0.465, 14.9], [9.059, 4.163, 14.732], [9.36, 5.748, 20.157], [5.788, 1.973, 15.168], [8.701, 7.086, 18.252], [9.448, 8.082, 12.945], [6.191, 8.008, 17.812]]}, "run_times": ["melt and quench of 2 cells with the learned potential PET-MAD, 64 runs (166 atoms): 2,000 to 5,212 s each on 4 vCPUs (AMD EPYC, Intel Xeon).", "r²SCAN relaxation, 128 runs (166 atoms): 101 to 847 s each on 16 vCPUs (AMD EPYC, Intel Xeon).", "HSE06 single point, 4 runs (166 atoms): 490 to 643 s each on 16 vCPUs (AMD EPYC)."]}